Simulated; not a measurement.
{"formula": "LiMgF3", "space_group": "R3c", "property": "Bader charges", "method": {"name": "r²SCAN, with Bader's analysis of the density", "program": "our DFT code", "known_error": "In our tests on over 100 crystals, our DFT code's and VASP's mean charges of an element differed by 0.01 e in the median, and by about 0.3 e at most, in perchlorates, where our DFT code's match a calculation with all the electrons."}, "notes": ["A Bader charge is not an oxidation state: in a salt it's usually smaller, and in an alloy it also counts how the atoms share the space.", "Our own script averages the atoms' charges, and gives any maximum of the density on a bond between two like atoms of a non-metal or metalloid to those atoms.", "The remaining notes are on the crystal's structure and ground state.", "The gap of a halide in r²SCAN is typically 25 to 35% too narrow, by our tests."], "structure": {"cell": {"a": 5.003, "c": 13.645}, "sites": [["Li", "6a", 0, 0, 0], ["Mg", "6a", 0, 0, 0.2069], ["F", "18b", 0.0304, 0.3532, 0.2792]], "relaxed_in": "r²SCAN", "starting_structure": "a calculated one, made by putting other elements into a structure from the Materials Project or the Crystallography Open Database and relaxing it with the learned potential PET-OMat"}, "values": {"mean_charges_e": {"Li": 0.92, "Mg": 1.79, "F": -0.9}, "mean_basin_volumes_Å3": {"Li": 2.9, "Mg": 4.4, "F": 14.0}}, "ground_state": {"method": "r²SCAN", "program": "our DFT code", "energy_above_hull_meV_per_atom": 13, "magnetic_order": "none"}, "run_times": {"this_property": ["Our DFT code, r²SCAN single point with Bader charges (10 atoms, 432 k-points): 16 s on 4 vCPUs (Intel Xeon)."]}}